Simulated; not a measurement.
{"step": "Al(CH3CH(CH2)CH3)2Br* → Al(CH3CH(CH2)CH3)Br* + CH3CH(CH2)CH3*", "abbreviations": {"CH3CH(CH2)CH3": "isobutyl, C4H9"}, "face": "Al₃Sc(111)", "about": "Part of a network of reactions for the thermal atomic layer deposition of Al3Sc on itself. The slab was cut from the crystal at rev-vdW-DF2's lattice (a = 4.094 Å), and is 7.3 Å thick, with its lowest 50% of atoms held and Al and Sc outermost. In rev-vdW-DF2 it had the lowest surface energy of 9 endings of 5 low-index faces that aren't polar, each in its smallest cell, at chemical potentials midway between those of the film's equilibria with its two neighbouring solids. In rev-vdW-DF2's tests of this slab with Cl, CO and an adatom, a finer k-mesh than the energies' moved an energy of adsorption by up to 0.03 eV (2.3%), a wider cell (where the site was the same) by 0.04 eV (2.8%), and more held layers by 0.11 eV (7.6%), where the percentages are of those energies' mean size.", "method": "Plane-wave PAW DFT in our DFT code. rev-vdW-DF2 made the structures and vibrations, from starts that learned potentials proposed, and r²SCAN+rVV10, optB88-vdW and RPBE are single points on those structures. optB88-vdW is close kin to rev-vdW-DF2, so their agreement shows little, and RPBE has no dispersion, so it binds large fragments too weakly. A star marks what is adsorbed. Each fragment is alone in its cell on a clean face, where a film that grows is crowded and rough. Energies are electronic, with no zero-point energy unless they say so. The slab is Al84Sc28, with its lowest 56 atoms held, in a cell of 2.03 nm² by 27.5 Å, with a dipole correction. Its k-mesh is 2×2 shifted for structures and 2×2 shifted for energies, which are extrapolated from a Gaussian smearing of 0.2 eV. Each energy had a search for lower electronic states. rev-vdW-DF2's also tested for a magnet, and the other methods have spin only where it found one. Wavenumbers are with the slab held still, so by the reduced mass the stretch of a bond to one of its atoms is too low, by up to about half where that atom is much the lighter. Reactants and products are each at their lowest found, and apart, from runs that aren't among those timed here. Free molecules and solids were relaxed in rev-vdW-DF2 too, in cells and meshes of their own, and each method has one cutoff for them and the slab. Atoms count as bonded within 1.22 times the sum of their covalent radii plus 0.1 Å, and hollows of different stacking aren't told apart.", "search": "The learned potential PET-MAD began 18 scans and 40 guesses with the bonds half made, and refined the lowest, which it also tried at 24 other places. Another learned potential climbed from 32 copies of the lowest tops. DFT tried 3 of the lowest paths, and a lower one may exist. Moves between sites and conformers are taken to be faster than the step. One calculator jumped between all these structures, which is the likely cause of any warning on its trajectory's energy.", "known_errors": ["Against 15 barriers of small molecules on Ru, Rh, Ir and NiAl, derived from measurements (three are those of functionals that match molecular beams, one of them RPBE), the mean absolute error was 0.41 eV (46% of the mean size) in rev-vdW-DF2, 0.50 (55%) in r²SCAN+rVV10, 0.35 (39%) in optB88-vdW and 0.16 (18%) in RPBE. On average rev-vdW-DF2 put the 7 from the gas 0.56 eV (77%) too low, the 5 splittings on the surface 0.29 eV (31%) too low and the 3 recombinations 0.28 eV (22%) too high. In rev-vdW-DF2, 29 differences between them of over 0.2 eV (0.87 on average) were 58% off, and 86% had the right sign. So rev-vdW-DF2 missed our pass mark (0.2 eV and 25%, with differences under 50% off and 85% right in sign). RPBE met it. Trends between faces are barely tested. No measured case had a halogen, a precursor or a large ligand, or was on Mo or a silicide.", "In all 26 whole reactions that were checked against tabulated enthalpies (of metal halides, carbonyls and RuO₄), all four methods put the way from the gaseous precursor to the film too far uphill, by a mean 1.6 to 1.9 eV a molecule (47% to 57% of the mean size). Their spread doesn't show this error, and how it's shared among the steps is unknown.", "A random 162 steps were searched again on PET-MAD alone, about three times as hard and from another seed. In rev-vdW-DF2 its top was over 0.1 eV lower (about 14% of a typical barrier) in 24, and that much higher in 11. Only 10 of the lower ones were converged saddles that lead to the products, and those were at most 0.5 eV lower.", "As a test of the program alone, VASP made r²SCAN+rVV10 single points on the same structures for 1099 steps of smaller fragments without spin. Its barriers differed from our DFT code's by a mean 0.004 eV (0.6% of their mean size), and by at most 0.03."], "outcome": "The top is a saddle that was converged on DFT's forces, with a negative curvature along its mode. DFT relaxations from its two sides gave the structures before and after it. Those could stop at 0.05 eV/Å, so either may be a shelf and no true minimum.", "top_above_the_reactants_eV": {"rev-vdW-DF2": 0.61, "r²SCAN+rVV10": 0.63, "optB88-vdW": 0.64, "RPBE": 0.68, "range": "0.07 eV, 11% of their mean size (0.03 eV without RPBE)"}, "top_above_the_free_molecule_eV": {"rev-vdW-DF2": -1.33, "r²SCAN+rVV10": -1.36, "optB88-vdW": -1.4, "RPBE": 0.38, "range": "1.78 eV, 159% of their mean size (0.07 eV without RPBE)", "signs": "differ, but only by RPBE's"}, "reaction_energy_eV": {"rev-vdW-DF2": -0.05, "r²SCAN+rVV10": -0.12, "optB88-vdW": 0.02, "RPBE": -0.05, "range": "0.14 eV, of values near zero (0.14 eV without RPBE)", "signs": "too near zero to tell"}, "rates": {"about": "By transition-state theory, at kT/h over the highest in free energy of the top and the two sides, with no tunnelling, diffusion or count of equivalent paths. Where two fragments meet, a constant is per site, and is to be multiplied by both coverages. The adsorbate's atoms vibrate harmonically on a rigid slab, with imaginary modes and those under 50 cm⁻¹ raised to that, which understates the entropy of what is loosely bound.", "°C": [200, 300, 400], "forward": {"rev-vdW-DF2_zero_point_change_to_the_top_eV": -0.01, "rev-vdW-DF2_prefactor_over_the_top_at_300_°C_per_s": "2.0e+12", "log10_rate_constant_per_s": {"rev-vdW-DF2": [5.9, 7.0, 7.8], "r²SCAN+rVV10": [5.7, 6.9, 7.7], "optB88-vdW": [5.5, 6.7, 7.6], "RPBE": [5.2, 6.4, 7.3], "range": [0.7, 0.6, 0.5], "range_without_RPBE": [0.4, 0.3, 0.2]}}, "backward": {"rev-vdW-DF2_zero_point_change_to_the_top_eV": -0.01, "rev-vdW-DF2_prefactor_over_the_top_at_300_°C_per_s": "9.3e+11", "log10_rate_constant_per_s": {"rev-vdW-DF2": [5.1, 6.3, 7.1], "r²SCAN+rVV10": [4.1, 5.5, 6.4], "optB88-vdW": [5.5, 6.6, 7.4], "RPBE": [4.3, 5.7, 6.6], "range": [1.4, 1.1, 1.0], "range_without_RPBE": [1.4, 1.1, 1.0]}}, "from_the_gas": {"about": "Of an ideal gas that is trapped at every collision, and then either leaves or takes this step, on 15 sites a nm².", "collisions_per_site_and_s_at_10_Pa": [5400.0, 4900.0, 4600.0], "log10_chance_per_collision": {"rev-vdW-DF2": [0.0, 0.0, 0.0], "r²SCAN+rVV10": [0.0, 0.0, 0.0], "optB88-vdW": [0.0, 0.0, 0.0], "RPBE": [-11.0, -10.2, -9.6], "range": [11.0, 10.2, 9.6], "range_without_RPBE": [0.0, 0.0, 0.0]}}}, "in_rev-vdW-DF2": {"apart": {"Al(CH3CH(CH2)CH3)2Br*": "Al to 2 Al and 1 Sc; Br to 1 Sc", "Al(CH3CH(CH2)CH3)Br*": "Al to 2 Al and 1 Sc; Br to 1 Sc", "CH3CH(CH2)CH3*": "C to 1 Al and 1 Sc; C to 1 Sc; H to 1 Sc"}, "along_the_path": {"before": {"eV_against_the_top_on_the_structures_mesh": -0.5, "parting_Al1–C16_Å": 2.0, "bonded": "Al to 1 Al and 1 Sc; Br to 1 Sc"}, "top": {"eV_against_the_top_on_the_structures_mesh": 0.0, "parting_Al1–C16_Å": 2.77, "bonded": "Al to 2 Al and 1 Sc; Br to 1 Sc; C to 1 Al; H to 1 Sc"}, "after": {"eV_against_the_top_on_the_structures_mesh": -0.36, "parting_Al1–C16_Å": 4.12, "bonded": "Al to 2 Al and 1 Sc; Br to 1 Sc; C to 1 Al; H to 1 Sc"}}, "at_the_top": {"bonds_to_the_slab_Å": {"Al1–Al(s)": [2.59, 3.08], "Al1–Sc(s)": [2.93], "Br2–Sc(s)": [2.85], "C16–Al(s)": [2.11], "H22–Sc(s)": [2.25]}, "own_bonds_Å": {"Al1–Br2": 2.43, "Al1–C3": 1.99, "C3–C6": 1.54, "C6–C8": 1.53, "C6–C12": 1.53, "C16–C19": 1.54, "C19–C21": 1.53, "C19–C25": 1.54}, "bader_charge_e": -1.23, "bader_charges_e": {"Al1": 1.06, "Br2": -0.78, "C3": -0.67, "C6": 0.08, "C8": 0.03, "C12": -0.02, "C16": -0.65, "C19": 0.09, "C21": -0.02, "C25": 0.02}, "work_function_eV": {"clean": 4.43, "with_it": 4.1}, "d_band_centre_of_the_bonded_atoms_when_clean_eV": 1.96, "largest_move_of_a_slab_atom_Å": 0.42, "wavenumbers_cm-1": "108i 38 46 53 63 72 86 93 96 104 114 137 154 175 188 225 247 255 288 303 309 341 377 395 402 414 512 551 623 633 801 806 878 881 915 934 937 946 976 993 1045 1048 1122 1142 1148 1151 1174 1180 1279 1292 1301 1301 1314 1319 1357 1359 1378 1383 1416 1422 1439 1443 1443 1444 1463 1471 2774 2801 2826 2842 2857 2878 2906 2924 2928 2931 2946 2949 2968 2990 2993 2996 3001 3004", "structure_Å": "Al1 0.00 0.00 2.15; Br2 -2.32 -0.46 2.68; C3 0.93 0.73 3.75; H4 0.12 1.19 4.34; H5 1.33 -0.10 4.37; C6 2.04 1.77 3.50; H7 1.67 2.49 2.73; C8 2.35 2.58 4.76; H9 1.46 3.10 5.14; H10 3.13 3.33 4.57; H11 2.72 1.91 5.56; C12 3.31 1.13 2.95; H13 3.79 0.48 3.70; H14 4.06 1.89 2.66; H15 3.08 0.47 2.09; C16 0.48 -2.70 2.51; H17 -0.15 -1.99 3.10; H18 -0.16 -3.61 2.57; C19 1.77 -2.93 3.32; H20 2.40 -2.03 3.24; C21 2.59 -4.11 2.79; H22 3.20 -3.79 1.92; H23 1.95 -4.98 2.54; H24 3.34 -4.45 3.52; C25 1.43 -3.15 4.80; H26 0.84 -4.07 4.93; H27 0.84 -2.32 5.21; H28 2.35 -3.24 5.41; Sc(s) -1.78 -0.57 -0.11; Al(s) 0.48 -2.50 0.42; Al(s) 1.01 0.33 -0.21; Sc(s) 2.67 -4.40 -0.17"}}, "notes": ["Whatever has over nine atoms other than H is in a wider cell than the rest. Each energy is taken against its own cell's clean slab.", "No barrier was sought between the gas and its adsorbed state."], "run_times": ["a search for a fragment's poses with the learned potential PET-MAD (140 atoms): 1,077 s on 16 vCPUs (Intel Xeon).", "a search for a step's saddles with the learned potential PET-MAD (140 atoms): 1,126 s on 16 vCPUs (AMD EPYC).", "rev-vdW-DF2 search for a saddle and its ends in our DFT code, with the learned potential PET-MAD choosing the steps, 2 runs (140 atoms): 769 to 1,833 s each on 16 vCPUs (AMD EPYC, Intel Xeon).", "rev-vdW-DF2 relaxation of a slab in our DFT code (112 atoms): 53 s on 16 vCPUs (AMD EPYC).", "rev-vdW-DF2 single point on a slab in our DFT code, with a search for lower electronic states, 3 runs (112 to 140 atoms): 47 to 405 s each on 16 vCPUs (AMD EPYC).", "r²SCAN+rVV10 single point on a slab in our DFT code, with a search for lower electronic states, 2 runs (112 to 140 atoms): 127 to 153 s each on 16 vCPUs (AMD EPYC).", "optB88-vdW single point on a slab in our DFT code, with a search for lower electronic states, 2 runs (112 to 140 atoms): 37 to 51 s each on 16 vCPUs (AMD EPYC).", "RPBE single point on a slab in our DFT code, with a search for lower electronic states, 2 runs (112 to 140 atoms): 35 to 37 s each on 16 vCPUs (AMD EPYC).", "searches for saddles and their ends with a learned potential, and not DFT (140 atoms): 17 s on one shared H100.", "rev-vdW-DF2 force constants of an adsorbate by finite differences in our DFT code, 5 runs (140 atoms): 845 to 2,314 s each on 16 vCPUs (AMD EPYC, Intel Xeon)."]}